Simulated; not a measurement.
{"title": "Diffusion of Y through hexagonal VN, by V vacancies", "series": ["Guests in hexagonal VN, on the V site", "Y in conducting nitrides, on a metal's site"], "method": "Plane-wave PAW DFT in our DFT code, in a neutral periodic cell of the ideal crystal, of fixed size, at 0 K, with no zero-point energy or spin–orbit coupling. The learned potential PET-OMat-S 1.0 proposed starting structures, and gives none of the values. r²SCAN relaxed them with quicker settings: a 2×2×2 k-mesh, a smearing of 0.2 eV, coarser grids, larger cores for a host's late metals, and plane waves that fade out around 390 eV. r²SCAN's energies are single points at those structures, on a 6×6×6 mesh (interpolated from a coarser one) with that cutoff at 510 eV and a search for lower electronic and magnetic states, and are extrapolated from a smearing of 0.1 eV to none. PBEsol, RPBE and optB86b-vdW gave single points on the coarse mesh, with spin only where r²SCAN has moments and with those structures stretched to each one's own lattice, and take r²SCAN's correction for the mesh.", "search": "The potential found 11 forms and tried 51 paths between them. r²SCAN then made 8 relaxations, screened the saddles that could matter by single points, and made 5 climbing-image elastic bands, from bent starts. No saddle's vibrations were calculated. The search allows one vacancy, within 4.8 Å of the guest, and at most one host atom on a wrong site, so it leaves out clusters of vacancies. This is diffusion through the perfect lattice, while in a real film grain boundaries are often much faster.", "definitions": "The migration barrier is the highest saddle of the lowest path found on which the guest can travel without end, over the defect's lowest form. The pair has to travel as a whole, so the vacancy must also get round the guest, or leave it and come back. A binding energy is positive where the two attract. The activation energies are the highest saddle over the lone guest on its site, with and without the cost of making the vacancy, and hold at low temperature while few guests are paired. But where a vacancy costs less than the binding energy, most guests on these sites are paired in equilibrium, so the one with equilibrium vacancies counts from the pair, and equals the migration barrier. Clusters aren't allowed for. A guest that prefers another sort of site has to pay that difference too. A removed host atom goes to a reservoir at either of two limits. Each is where the host meets that pure element (body-centred cubic V; N₂ gas) or, if that comes first, where the other element's vacancies cost nothing. Each method has its own limits, which are named as in r²SCAN. These are outer bounds, which ignore antisites, the host's other compounds and any that the guest would form. A relaxation volume is by how much the defect would swell the crystal at a fixed shape (which the bulk modulus also assumes), and directions are on the conventional cell's three axes.", "known_errors": "Against measurements, the main method's activation energies with equilibrium vacancies, taken at a pure element's chemical potential or midway between the two and not at these records' narrower limits, were 51% off on average (2.25 eV, and at worst 101% too high, for Mo in MoSi₂) for 10 cases in TiC, ZrC, NbC, NiAl, MoSi₂, TiSi₂, CoSi₂ and TiN, and 9 were too high. That misses our mark for the values. The other functionals erred alike. The cell's size and the search's limits explain a part. The rest, which wasn't tested, is probably that real samples are off stoichiometry, and diffuse by clusters of defects or along boundaries. So diffusion in a real film may be many decades faster. The barrier wasn't checked apart from the other terms. In tests, a final mesh 1.6 times as dense moved 9 barriers by 0.01 eV on average (0.4% of their size, and 0.03 eV at most), and 21 vacancies' formation energies by 0.03 eV on average (1.4% of their size, and 0.13 eV at most). Cells of twice the size moved 14 barriers by 0.09 eV on average (3.0% of their size, and 0.39 eV at most), and 12 vacancies' formation energies by 0.07 eV on average (2.3% of their size, and 0.29 eV at most). VASP in our DFT code's place moved 7 barriers by 0.01 eV on average (0.3% of their size, and 0.02 eV at most), and 4 vacancies' formation energies by 0.01 eV on average (0.3% of their size, and 0.02 eV at most). The search can miss a lower path or form. Of 53 routes that a test searched again, twice as hard and with other potentials, 4 ended with a saddle or a resting form over 0.1 eV lower, and 2 with one that much higher, by up to 23% of the barrier. Binding energies are less sure in proportion. The denser mesh moved 7 of them by 0.03 eV on average (9% of their size, and 0.06 eV at most), and the larger cells moved 10 by 0.04 eV (10%, and 0.14 eV at most).", "doubts": ["Some of these results are doubtful; see the notes after them."], "host": {"name": "hexagonal VN", "structure": "WC type", "space_group": "P-6m2 (187)", "r²SCAN lattice constants, Å": [2.728, 2.728, 2.633], "r²SCAN bulk modulus, GPa": 359, "supercell": "128 sites, at least 10.53 Å from their images", "formation energy, eV per atom": {"r²SCAN": -1.35, "PBEsol": -1.38, "RPBE": -0.97, "optB86b-vdW": -1.37}, "r²SCAN mean Bader charges, e": {"V": 1.49, "N": -1.49}, "r²SCAN chemical potentials, in eV from the pure elements'": {"V-rich": {"V": 0.0, "N": -2.71}, "N-rich": {"V": -2.71, "N": 0.0}}}, "values": {"migration barrier, eV": {"r²SCAN": 2.81, "PBEsol": 3.13, "RPBE": 2.8, "optB86b-vdW": 2.95}, "vacancy's formation energy, eV": {"against pure V": {"r²SCAN": 4.66, "PBEsol": 4.79, "RPBE": 4.03, "optB86b-vdW": 4.69}, "V-rich": {"r²SCAN": 4.66, "PBEsol": 4.79, "RPBE": 4.03, "optB86b-vdW": 4.69}, "N-rich": {"r²SCAN": 1.95, "PBEsol": 2.03, "RPBE": 2.08, "optB86b-vdW": 1.96}}, "activation energy with equilibrium vacancies, eV": {"V-rich": {"r²SCAN": 6.14, "PBEsol": 6.52, "RPBE": 5.53, "optB86b-vdW": 6.32}, "N-rich": {"r²SCAN": 3.43, "PBEsol": 3.77, "RPBE": 3.58, "optB86b-vdW": 3.59}}, "binding energy of the lowest pair, eV": {"r²SCAN": 1.33, "PBEsol": 1.4, "RPBE": 1.3, "optB86b-vdW": 1.32}, "activation energy at a fixed concentration of vacancies, eV": {"r²SCAN": 1.49, "PBEsol": 1.73, "RPBE": 1.5, "optB86b-vdW": 1.63}, "r²SCAN binding energy of a pair 4.72 Å apart, partly with the quicker settings, eV": 0.09, "the path's highest hop that moves the guest": {"in which": "the guest moves 2.37 Å", "its top over the lowest pair, eV": {"r²SCAN": 1.02, "PBEsol": 1.25, "RPBE": 1.14, "optB86b-vdW": 1.19}}, "directions": "That barrier is for travel within the (0 0 1) plane or any equivalent. A vacancy that goes further than 4.8 Å from the guest wasn't tried, and might open more directions at that barrier.", "migration barrier in all three dimensions (an upper bound), eV": {"r²SCAN": 3.3, "PBEsol": 3.41, "RPBE": 2.99, "optB86b-vdW": 3.3}, "agreement": "r²SCAN, PBEsol, RPBE and optB86b-vdW put the migration barrier from 2.80 to 3.13 eV, a spread of 12% of r²SCAN's value."}, "rates": {"about": "Each is log₁₀ of a rate in s⁻¹, as ν exp(−E/kT) with that functional's energy. ν is 6 THz, the frequency in a sine-shaped well of the limiting hop's r²SCAN height, length and mass. That leaves out the entropy and the number of equivalent hops, which can add two or more decades, and an error of 0.1 eV is 0.75 decades at 400 °C.", "one pair's passages over the highest saddle": {"100 °C": {"r²SCAN": -25.2, "PBEsol": -29.5, "RPBE": -25.1, "optB86b-vdW": -27.1}, "400 °C": {"r²SCAN": -8.3, "PBEsol": -10.7, "RPBE": -8.2, "optB86b-vdW": -9.3}, "800 °C": {"r²SCAN": -0.4, "PBEsol": -1.9, "RPBE": -0.4, "optB86b-vdW": -1.1}}}, "the lowest form, in r²SCAN": {"form": "The guest is on a site of V, 0.29 Å from its centre. Empty site: V (2.3 Å from the guest).", "guest's nearest atoms' distances, Å": {"N": [2.15, 2.15, 2.15, 2.33, 2.33, 2.33]}, "guest's Bader charge, e": 1.74, "guest's Bader volume, Å³": 11.1, "guest's moment, μB": 0.08, "relaxation volume, Å³": 9.0, "atoms around the guest (x y z from it, Å)": "N 0.00 1.86 1.07; N -1.61 -0.93 1.07; N 1.62 -0.93 1.07; N 0.00 1.64 -1.66; N -1.42 -0.82 -1.66; N 1.42 -0.82 -1.66; V -1.38 2.44 -0.29; V -2.81 -0.03 -0.29; V 1.38 2.45 -0.29; V -1.43 -2.42 -0.29; V 2.81 -0.03 -0.29; V 1.43 -2.42 -0.29; V 0.00 0.00 -2.93; N -2.72 1.57 1.03; N 2.72 1.57 1.03; N 0.00 -3.15 1.03"}, "the highest saddle, in r²SCAN": {"on a hop in which": "an atom of V moves 2.62 Å", "that atom's nearest atoms' distances, Å": {"N": [1.86, 1.86, 2.14, 2.14, 2.41, 2.41], "V": [2.23]}, "guest's nearest atoms' distances, Å": {"N": [2.16, 2.16, 2.21, 2.21, 2.26, 2.26], "V": [2.69, 2.69, 2.73, 2.75]}, "guest's Bader charge, e": 1.75, "guest's Bader volume, Å³": 10.6, "guest's moment, μB": 0.05, "relaxation volume, Å³": 12.0, "atoms around the guest (x y z from it, Å)": "N -0.20 1.53 1.50; N -0.20 1.53 -1.50; N 1.37 -1.00 -1.41; N 1.37 -1.00 1.41; N -1.51 -0.94 -1.40; N -1.51 -0.94 1.40; V -0.11 -0.13 -2.69; V -0.11 -0.13 2.69; V -1.51 2.28 0.00; V 2.75 -0.18 0.00; V -2.86 -0.12 0.00; V 1.30 -2.55 0.00; V -1.46 -2.49 0.00; N 2.61 1.34 -1.38; N 2.61 1.33 1.38; N -2.84 1.46 -1.30; N -2.84 1.46 1.31"}, "path": {"about": "Energies here are r²SCAN's with the quicker settings, over form A, which is the lowest with the final ones. These hops can be repeated without end, and each round advances the guest by 2.36 Å along [1 -1 0] on average.", "forms": {"A": {"energy, eV": 0.0, "form": "The guest is on a site of V, 0.29 Å from its centre. Empty site: V (2.3 Å from the guest)."}, "B": {"energy, eV": 0.33, "form": "The guest is on a site of V, 0.18 Å from its centre. Empty site: V (2.5 Å from the guest)."}, "C": {"energy, eV": 1.29, "form": "The guest is on a site of V, 0.01 Å from its centre. Empty site: V (4.7 Å from the guest)."}}, "hops": [{"from": "B", "to": "C", "in which": "an atom of V moves 2.62 Å", "top, eV": 2.91}, {"from": "C", "to": "B", "in which": "an atom of V moves 2.62 Å", "top, eV": 2.91}, {"from": "B", "to": "B", "in which": "an atom of V moves 2.81 Å", "top, eV": 2.55}, {"from": "B", "to": "B", "in which": "the guest moves 2.37 Å", "top, eV": 1.2}]}, "notes_on_the_results": {"doubts": ["The final run for the highest saddle fell 0.10 eV into another electronic or magnetic state, and the atoms weren't relaxed again.", "The final run for another saddle fell 0.10 eV into another electronic or magnetic state, and the atoms weren't relaxed again.", "The final run for the lone guest fell 0.12 eV into another electronic or magnetic state, and the atoms weren't relaxed again."]}, "run_times": ["r²SCAN relaxation of the perfect supercell, in our DFT code (128 atoms): 50 s on 16 vCPUs (AMD EPYC).", "r²SCAN single points at the full cutoff, on the fine mesh with a search for lower electronic states, and on the coarse mesh, in our DFT code, 2 runs (127 to 128 atoms): 379 to 614 s each on 32 vCPUs (AMD EPYC).", "single points in PBEsol, RPBE, optB86b-vdW, in our DFT code, 2 runs (127 to 128 atoms): 97 to 128 s each on 8 vCPUs (AMD EPYC).", "relaxations of a reference crystal or molecule in each functional, in our DFT code, 8 runs (1 to 2 atoms): 8 to 26 s each on 8 vCPUs (AMD EPYC).", "a search for forms and paths with the learned potential PET-OMat-S 1.0, which only proposes structures (127 atoms): 553 s on 8 vCPUs (AMD EPYC).", "a stretch of the search for the lowest path, which is many r²SCAN relaxations and elastic bands, in our DFT code (127 atoms): 110 s on one H100.", "r²SCAN single points at the full cutoff, on the fine mesh with a search for lower electronic states, and on the coarse mesh, in our DFT code, 6 runs (127 to 128 atoms): 62 to 103 s each on one H100.", "single points in PBEsol, RPBE, optB86b-vdW, in our DFT code, 2 runs (127 to 128 atoms): 28 to 140 s each on one H100.", "a search for single sites' forms with the learned potential PET-OMat-S 1.0, which only proposes structures, 2 runs (127 to 128 atoms): 53 to 734 s each on 4 vCPUs (AMD EPYC, Intel Xeon).", "r²SCAN relaxations of one site, in our DFT code, 2 runs (127 to 128 atoms): 66 to 81 s each on 8 vCPUs (AMD EPYC, AMD EPYC 9755)."]}